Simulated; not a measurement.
{"title": "Selective deposition: binding and first reactions of Hf(OtBu)₄ [tetrakis(tert-butoxo)hafnium] on amorphous TiO₂ with 4.1 OH per nm²", "notation": "A star marks what is bound to the surface. OtBu is tert-butoxo.", "series": [{"series": "Selective deposition: Hf(OtBu)₄ [tetrakis(tert-butoxo)hafnium] on each surface", "what_changes": "the surface"}, {"series": "Selective deposition: each precursor on amorphous TiO₂ with 4.1 OH per nm²", "what_changes": "the precursor"}], "method": {"slab": "The slab is a free film of fixed area, which a learned potential quenched from the melt and r²SCAN+rVV10 relaxed. Its lower part is held, and its back is bare. r²SCAN+rVV10 chose the places of three split water molecules on top, and found none of the potential's annealed forms lower. For this record DFT relaxed all but the 47 held atoms of the slab's 117 (Ti₃₆H₆O₇₅), in a periodic cell of 13.00 by 13.00 Å at 120° (1.46 nm²) that is 35 Å high.", "dft": "Plane-wave PAW DFT, with a cutoff of 540 eV (around which the plane waves fade out), the Γ point alone, Gaussian smearing of 0.01 eV and a dipole correction. Each gas is one molecule in a box, at the same cutoff. Structures were converged on r²SCAN+rVV10's own forces, to 0.03 eV/Å unless a doubt says otherwise, by our optimiser, in which a learned potential only chooses the next point. Each energy is then a single point with a search for lower electronic states, magnetic ones included. The values in HSE06-D3(BJ), optB88-vdW, rev-vdW-DF2 and ωB97M-V are such single points on r²SCAN+rVV10's structures, and not those methods' own minima or saddles.", "search_for_poses": "Poses of the whole molecule were proposed by the learned potential PET-MAD-S 1.6.0 and another learned potential, from 240 starts and by brief heating. DFT relaxed 7 of the lowest. The bound state is the lowest that stayed whole, of those and of the reactions' own starts, and a lower one may exist.", "search_for_reactions": "The sorts of reaction were chosen by rule, from the molecule's groups and the face's sites. Each was searched with the potential PET-MAD (PET-MAD-S 1.6, learned from r²SCAN without spin), with D3(BJ) added, from many docked starts at a few sites of each kind and from the lowest poses, by climbing from half-made bonds and by driving them. A second search with a learned potential proposed further paths. DFT followed the likeliest paths of the likeliest sorts, going by their tops and by how firmly their products are held. A product is its own path's, and a lower one may lie at another site. A saddle has a negative curvature in DFT, and was followed down on both sides. No barrier was searched for between the gas, the bound state and a path's own start. A lower path, or another reaction altogether, may exist.", "warnings": "The optimiser's points go through the program's interface for dynamics, which can warn of a trajectory's energy whenever the search jumps to an unrelated structure. A real change of electronic state at a given structure shows against its single point, and is then listed as a doubt.", "states": "All of these are r²SCAN+rVV10's, unless a key names another method. An atom's number is its place in the cell, and a bonded neighbour is any atom within about 1.3 times the sum of the covalent radii, which at a saddle can be a mere contact. Energies count from the surface before the step, with any arriving gas far away. An imaginary wavenumber is from DFT's curvature along a direction that the optimiser's model gave, so its size is a lower limit. A slab's gap and edges are those of the whole thin slab at its k-points, surface states and underside included, so they aren't the material's own. Where a molecule has no bound empty level, its LUMO is a state of its box. The dipole is the whole cell's, and is positive where its positive end is on top. Positions are those of the molecule and the atoms that hold it, with the vacuum along +z."}, "known_errors": ["This method's transition states missed our check against measurements: r²SCAN+rVV10 put 18 of 19, mostly of small molecules on silicon and metals, lower against the gas than experiments do, and was off by 0.38 eV on average (76% of their mean size, or 3.7 decades in a rate at 250 °C), and rev-vdW-DF2 by 0.30 eV (59%). A second check judged r²SCAN+rVV10's mean errors by pass marks that we fixed beforehand. Its measurements are mostly of small molecules, and its desorptions mostly of weakly bound ones, near 200 K. The 55 free-energy barriers to desorption from metals were 22% off, mostly too high, which passes, but is no better than guessing one value for all (rev-vdW-DF2 was 30% off, mostly too low, and misses). Without Au and Ag r²SCAN+rVV10's error is 32%, which would miss. The 31 on bare oxides and graphite were 18% off, which passes (rev-vdW-DF2 was 29% off, and misses). The 20 prefactors of desorption were 1.5 decades off, mostly too high, which only just passes, but is no better than guessing one value for all. The 16 free-energy barriers to a first reaction on metals were 26% off, mostly too low, which misses (rev-vdW-DF2 was 26% off, mostly too low, and misses). The 14 free-energy barriers to a layer's decomposition on metals were 51% off, mostly too high, which misses, and is no better than guessing one value for all (rev-vdW-DF2 was 50% off, and misses). The worst was four times too high, in a perfect layer that left its fragments no free site, and 3 more layers gave no value. The 10 chances that a precursor reacts at a collision were 4.2 decades off, too high in 8, which misses, and is no better than guessing one value for all (rev-vdW-DF2 was 4.0 decades off, too high in 8, and misses). About half of those references are our estimates from the dose that saturates a face, whereas the calculation is for its best site. The 12 chances that H₂ or CH₄ reacts at a collision with a metal were 1.6 decades off, too high in 12, which passes (rev-vdW-DF2 was 1.0 decades off, too high in 10, and passes). The 43 full layers' densities were 27% off, which misses. On metals the outcome was right for 42 of 43 molecules that react on heating, and 18 of 27 that leave whole, which misses. Another 5 of its slowest cases hadn't ended. No rate was checked for a precursor of Mo, Ru or Hf, on a native oxide, or for any precursor on a layer.", "In r²SCAN+rVV10, 39 bound states moved by 0.02 eV on average (1% of the binding), and by 0.2 eV at most. The tops of 34 fastest reactions moved by 0.11 eV (11% of the barrier): four were lower by 0.1 to 0.5 eV, and three were higher, the worst by 0.8 and 1.2 eV. Once a slower reaction's top fell by 0.5 eV, which made it the fastest. Both searches share their potentials and their rules for sites, so they can miss the same path.", "Outside the rates, energies are electronic ones, extrapolated to no smearing, with no zero-point, thermal or entropy terms and no spin–orbit coupling. They hold for this slab and coverage, and the slab's size wasn't varied for this case.", "The face is one ideal slab, without steps, defects or impurities other than any that its description names, and it carries one such molecule in each cell.", "These are calculated steps on ideal slabs, and no forecast of whether or where a film grows, even where the methods agree. A rule that we built on such steps called 22 of 50 published cases of selective deposition rightly (44%), where always saying “no selectivity” gets 25."], "doubts": ["Some of these results are doubtful; see the notes after them."], "binding": {"value": {"quantity": "adsorption energy, which is negative where it binds. With its sign turned it's the barrier to desorption, if none lies in the way of adsorption", "eV": {"r²SCAN+rVV10": -2.47, "HSE06-D3(BJ)": -2.66, "optB88-vdW": -2.66, "rev-vdW-DF2": -2.01, "ωB97M-V": -2.58}, "agreement": "The slab's 5 methods with dispersion agree on the sign, and span 0.65 eV, or 26% of r²SCAN+rVV10's value."}, "relaxed_poses_above_the_lowest_in_r²SCAN+rVV10_eV": "0.00, 0.01, 0.03, 0.05, 0.05, 0.35 (it reacted), 1.04. These are the relaxations' own energies, before any search for a lower magnetic state.", "held_by": "1 bond between its Hf and the face's O and 1 bond between its O and the face's Ti", "shortest_distances_Å": {"its Hf to the face's O": 2.13, "its O to the face's Ti": 2.0}, "its_most_stretched_bond": "Hf–O, by 15%", "states": {"the surface alone": {"bonded_neighbours_Å": {"Ti100": "O11 1.80, O115 1.81, O89 1.87, O71 1.91, O50 2.20", "O115": "H116 0.96, Ti100 1.81"}, "bader_charges_e": {"Ti100": 2.33, "O115": -1.13}, "gap_eV": {"r²SCAN+rVV10": 3.22, "HSE06-D3(BJ)": 4.4}, "band_edges_from_the_vacuum_eV": {"r²SCAN+rVV10": {"highest_filled": -7.82, "lowest_empty": -4.6}, "HSE06-D3(BJ)": {"highest_filled": -8.55, "lowest_empty": -4.15}}, "dipole_e_Å": 0.3}, "the free molecule": {"bonded_neighbours_Å": {"Hf118": "O123 1.92, O165 1.92, O137 1.92, O151 1.92", "O137": "C134 1.41, Hf118 1.92"}, "bader_charges_e": {"Hf118": 2.64, "O137": -1.27}, "homo_lumo_gap_eV": {"r²SCAN+rVV10": 5.77, "HSE06-D3(BJ)": 6.29}}, "the bound molecule": {"bonded_neighbours_Å": {"Ti100": "O89 1.88, O11 1.91, O71 1.92, O115 1.96, O137 2.00, O50 2.19", "O115": "H116 0.96, Ti100 1.96, Hf118 2.13", "Hf118": "O151 1.91, O123 1.93, O165 1.93, O115 2.13, O137 2.21", "O137": "C134 1.46, Ti100 2.00, Hf118 2.21"}, "bader_charges_e": {"Ti100": 2.38, "O115": -1.23, "Hf118": 2.67, "O137": -1.19, "sum over the atoms from the gas": 0.15}, "gap_eV": {"r²SCAN+rVV10": 2.02, "HSE06-D3(BJ)": 3.19}, "dipole_e_Å": 0.6}}, "vibrations": {"method": "r²SCAN+rVV10, harmonic, with imaginary wavenumbers written as negative", "moving_atoms": "C16H37HfO5", "zero_point_energy_less_the_reactants_eV": 0.11, "wavenumbers_per_cm": [3829, 3140, 3114, 3110, 3108, 3107, 3105, 3104, 3103, 3102, 3102, 3099, 3099, 3098, 3097, 3096, 3095, 3094, 3094, 3094, 3093, 3093, 3091, 3081, 3072, 3031, 3023, 3022, 3019, 3017, 3017, 3016, 3012, 3011, 3010, 3009, 2996, 1512, 1509, 1505, 1500, 1492, 1491, 1489, 1488, 1487, 1485, 1484, 1481, 1479, 1477, 1474, 1472, 1469, 1468, 1466, 1461, 1460, 1458, 1458, 1453, 1410, 1404, 1402, 1402, 1385, 1378, 1376, 1376, 1374, 1373, 1372, 1372, 1261, 1255, 1254, 1253, 1251, 1250, 1245, 1243, 1221, 1195, 1193, 1181, 1057, 1049, 1045, 1044, 1043, 1042, 1042, 1041, 1035, 1020, 998, 958, 954, 952, 949, 921, 918, 915, 913, 912, 911, 908, 906, 873, 821, 795, 790, 788, 770, 569, 553, 541, 539, 534, 515, 485, 479, 476, 473, 470, 467, 463, 461, 426, 390, 370, 365, 362, 357, 352, 348, 346, 321, 297, 294, 289, 286, 285, 281, 280, 276, 262, 259, 250, 230, 227, 226, 221, 202, 189, 182, 172, 154, 132, 126, 119, 97, 80, 77, 75, 68, 64, 58, 53, 50, 47, 40, 36, 32, 29, 25, 13]}, "positions_Å": "O11 -1.19 9.00 13.82; O50 0.49 6.91 13.87; O71 -1.69 6.86 15.51; O89 1.35 8.96 15.22; Ti100 -0.38 8.25 15.37; O115 -1.28 9.78 16.18; H116 -1.90 10.27 15.62; Hf118 -1.54 9.51 18.28; C119 -0.88 11.54 21.43; C120 0.22 10.98 20.53; C121 1.35 10.38 21.36; C122 0.76 12.06 19.60; O123 -0.34 9.94 19.73; H124 -0.50 12.36 22.05; H125 -1.71 11.90 20.82; H126 -1.25 10.75 22.09; H127 0.97 9.56 21.97; H128 1.77 11.13 22.03; H129 2.14 10.01 20.72; H130 1.52 11.64 18.93; H131 1.22 12.88 20.17; H132 -0.05 12.48 19.00; C133 1.67 7.54 18.84; C134 0.58 6.95 17.96; C135 -0.41 6.12 18.76; C136 1.20 6.09 16.86; O137 -0.15 8.07 17.35; H138 1.23 8.14 19.63; H139 2.26 6.73 19.28; H140 2.35 8.15 18.25; H141 0.10 5.26 19.19; H142 -0.84 6.71 19.58; H143 -1.22 5.78 18.12; H144 1.82 5.32 17.31; H145 0.43 5.59 16.27; H146 1.85 6.68 16.20; C147 -4.46 6.50 18.47; C148 -4.13 7.75 19.28; C149 -5.21 8.81 19.08; C150 -3.96 7.42 20.75; O151 -2.90 8.27 18.80; H152 -5.40 6.07 18.81; H153 -4.56 6.75 17.41; H154 -3.67 5.75 18.58; H155 -5.30 9.05 18.02; H156 -4.95 9.72 19.62; H157 -6.18 8.45 19.44; H158 -4.88 7.02 21.17; H159 -3.17 6.68 20.88; H160 -3.68 8.32 21.31; C161 -2.17 12.94 16.54; C162 -3.10 12.34 17.60; C163 -4.44 11.96 16.97; C164 -3.31 13.34 18.73; O165 -2.51 11.18 18.15; H166 -2.56 13.91 16.21; H167 -1.17 13.09 16.94; H168 -2.11 12.31 15.65; H169 -4.91 12.81 16.49; H170 -5.11 11.57 17.74; H171 -4.29 11.18 16.22; H172 -3.81 14.24 18.36; H173 -2.35 13.64 19.15; H174 -3.91 12.90 19.52"}, "reactions": [{"sort": "exchange of its OtBu with the face's O–H", "equation": "O–H* + Hf(OtBu)₄ → O–Hf(OtBu)₃* + tBuOH", "reacting_bonds": {"where_the_path's_search_began": "at an O atom bonded to two Ti, with the proton of a neighbour, an OH bonded to one Ti", "bonds_to_form": ["H111–O137", "Hf118–O38"], "bonds_to_break": ["O81–H111"], "bonds_free_to_break_or_stay": ["Hf118–O137"]}, "outcome": "No barrier was found along this path. DFT followed it downhill to the reacted state. It starts 0.29 eV below the reactants apart, with the gas's nearest atom 2.6 Å from one of the surface's. The product has a lower form, which a learned potential found and DFT relaxed, and the way to it wasn't calculated.", "values": [{"quantity": "reaction energy with all the products on the surface, from the reactants apart", "eV": {"r²SCAN+rVV10": -2.11, "HSE06-D3(BJ)": -2.2, "optB88-vdW": -2.22, "rev-vdW-DF2": -1.69, "ωB97M-V": -2.19}, "agreement": "The slab's 5 methods with dispersion agree on the sign, and span 0.53 eV, or 25% of r²SCAN+rVV10's value."}, {"quantity": "reaction energy with the by-product in the gas, from the reactants apart", "eV": {"r²SCAN+rVV10": -1.33, "HSE06-D3(BJ)": -1.45, "optB88-vdW": -1.33, "rev-vdW-DF2": -0.96, "ωB97M-V": -1.42}, "agreement": "The slab's 5 methods with dispersion agree on the sign, and span 0.49 eV, or 37% of r²SCAN+rVV10's value."}, {"quantity": "the same, with the product in its settled form", "eV": {"r²SCAN+rVV10": -1.45, "HSE06-D3(BJ)": -1.56, "optB88-vdW": -1.44, "rev-vdW-DF2": -1.06, "ωB97M-V": -1.54}, "agreement": "The slab's 5 methods with dispersion agree on the sign, and span 0.50 eV, or 34% of r²SCAN+rVV10's value."}, {"quantity": "desorption energy of the by-product, which includes the surface's relaxation afterwards, with no barrier searched for", "eV": {"r²SCAN+rVV10": 0.78, "HSE06-D3(BJ)": 0.75, "optB88-vdW": 0.89, "rev-vdW-DF2": 0.73, "ωB97M-V": 0.78}, "agreement": "The slab's 5 methods with dispersion agree on the sign, and span 0.16 eV, or 21% of r²SCAN+rVV10's value."}], "states": [{"state": "the path's start", "is": "no minimum, but the point from which DFT's free relaxation began, as the potential's search placed it", "energy_eV": -0.29, "lengths_Å": {"H111–O137": 3.25, "Hf118–O38": 4.63, "O81–H111": 0.97, "Hf118–O137": 1.97}}, {"state": "the path's end", "is": "a minimum", "energy_eV": -2.11, "lengths_Å": {"H111–O137": 1.02, "Hf118–O38": 2.29, "O81–H111": 1.46, "Hf118–O137": 2.18}, "bonded_neighbours_Å": {"O38": "Ti67 1.84, Ti28 1.95, Hf118 2.29", "O81": "Ti73 1.69", "H111": "O137 1.02", "Hf118": "O151 1.91, O123 1.92, O165 2.05, O137 2.18, O38 2.29, O112 2.33", "O137": "H111 1.02, C134 1.47, Hf118 2.18"}, "bader_charges_e": {"O38": -1.24, "O81": -1.06, "H111": 0.65, "Hf118": 2.7, "O137": -1.23}, "gap_eV": {"r²SCAN+rVV10": 2.45, "HSE06-D3(BJ)": 3.67}, "dipole_e_Å": 1.01, "other_bonds_since_the_reactants": "Ti28–O165 and O112–Hf118 formed"}, {"state": "the surface after the step", "is": "a minimum", "lengths_Å": {"Hf118–O38": 2.23}, "bonded_neighbours_Å": {"O38": "Ti28 1.88, Ti67 1.89, Hf118 2.23", "O81": "Ti73 1.72, Hf118 2.26", "Hf118": "O165 1.91, O123 1.91, O151 2.04, O38 2.23, O112 2.25, O81 2.26, H113 2.30"}, "bader_charges_e": {"O38": -1.24, "O81": -1.12, "Hf118": 2.68}, "gap_eV": {"r²SCAN+rVV10": 2.26, "HSE06-D3(BJ)": 3.45}, "band_edges_from_the_vacuum_eV": {"r²SCAN+rVV10": {"highest_filled": -6.3, "lowest_empty": -4.05}, "HSE06-D3(BJ)": {"highest_filled": -7.08, "lowest_empty": -3.63}}, "dipole_e_Å": 0.76, "other_bonds_since_the_reactants": "Ti67–O151, O81–Hf118, O112–Hf118 and H113–Hf118 formed"}, {"state": "the leaving gas", "is": "a molecule of C₄H₁₀O", "lengths_Å": {"H111–O137": 0.96}, "bonded_neighbours_Å": {"H111": "O137 0.96", "O137": "H111 0.96, C134 1.44"}, "bader_charges_e": {"H111": 0.55, "O137": -1.11}, "homo_lumo_gap_eV": {"r²SCAN+rVV10": 6.24, "HSE06-D3(BJ)": 6.82}}, {"state": "the settled product", "bonded_neighbours_Å": {"O38": "Ti28 1.88, Ti67 1.89, Hf118 2.24", "O81": "Ti73 1.72, Hf118 2.26", "Hf118": "O165 1.91, O123 1.91, O151 2.04, O38 2.24, O112 2.25, O81 2.26, H113 2.30"}, "bader_charges_e": {"O38": -1.24, "O81": -1.12, "Hf118": 2.68}, "gap_eV": {"r²SCAN+rVV10": 2.3, "HSE06-D3(BJ)": 3.5}, "dipole_e_Å": 0.76}], "positions_Å": {"the surface after the step": "Ti28 2.69 10.00 15.54; O38 3.95 9.03 16.53; Ti67 5.15 7.58 16.36; Ti73 5.49 10.77 13.96; O81 5.69 10.93 15.66; O112 3.56 11.68 16.72; H113 4.36 11.94 16.20; Hf118 5.11 10.46 17.80; C119 8.00 12.98 19.53; C120 7.08 13.05 18.32; C121 7.89 13.06 17.03; C122 6.18 14.28 18.40; O123 6.25 11.89 18.33; H124 8.62 13.88 19.59; H125 7.41 12.91 20.45; H126 8.66 12.12 19.47; H127 8.50 12.16 16.94; H128 8.55 13.93 16.98; H129 7.22 13.09 16.16; H130 5.50 14.30 17.55; H131 6.77 15.19 18.40; H132 5.59 14.25 19.32; C147 7.95 7.12 18.25; C148 7.06 8.16 18.91; C149 6.28 7.56 20.07; C150 7.91 9.33 19.39; O151 6.09 8.68 17.94; H152 8.67 6.75 18.98; H153 7.38 6.27 17.89; H154 8.49 7.55 17.40; H155 5.64 6.75 19.72; H156 5.65 8.33 20.53; H157 6.96 7.18 20.82; H158 8.68 8.97 20.08; H159 8.41 9.81 18.54; H160 7.31 10.08 19.90; C161 1.60 10.91 19.43; C162 2.70 10.00 19.96; C163 2.33 8.53 19.71; C164 2.95 10.25 21.44; O165 3.90 10.29 19.26; H166 1.38 10.70 18.39; H167 0.67 10.77 20.00; H168 1.90 11.96 19.52; H169 1.43 8.26 20.25; H170 3.14 7.88 20.04; H171 2.16 8.36 18.65; H172 2.06 10.05 22.03; H173 3.25 11.29 21.59; H174 3.76 9.61 21.80"}}, {"sort": "scission of its Hf–OtBu bond", "equation": "Hf(OtBu)₄ → Hf(OtBu)₃* + OtBu*", "reacting_bonds": {"where_the_path's_search_began": "with the molecule's Hf brought to an OH bonded to one Ti, and its O to a Ti atom bonded to five O, across the bond between those", "bonds_to_form": ["Hf118–O115", "O151–Ti100"], "bonds_to_break": ["Hf118–O151"], "bonds_free_to_break_or_stay": ["O115–Ti100"]}, "outcome": "One saddle was found on the path.", "doubts": ["Some of these results are doubtful; see the notes after them."], "values": [{"quantity": "barrier, from the bound molecule to the highest saddle", "eV": {"r²SCAN+rVV10": 0.46, "HSE06-D3(BJ)": 0.37, "optB88-vdW": 0.34, "rev-vdW-DF2": 0.35, "ωB97M-V": 0.46}, "agreement": "The slab's 5 methods with dispersion span 0.12 eV, or 26% of r²SCAN+rVV10's value."}, {"quantity": "energy of the highest saddle, from the reactants apart", "eV": {"r²SCAN+rVV10": -2.01, "HSE06-D3(BJ)": -2.3, "optB88-vdW": -2.32, "rev-vdW-DF2": -1.66, "ωB97M-V": -2.12}, "agreement": "The slab's 5 methods with dispersion agree on the sign, and span 0.66 eV, or 33% of r²SCAN+rVV10's value."}, {"quantity": "reaction energy with all the products on the surface, from the reactants apart", "eV": {"r²SCAN+rVV10": -2.03, "HSE06-D3(BJ)": -2.36, "optB88-vdW": -2.36, "rev-vdW-DF2": -1.72, "ωB97M-V": -2.14}, "agreement": "The slab's 5 methods with dispersion agree on the sign, and span 0.64 eV, or 32% of r²SCAN+rVV10's value."}], "states": [{"state": "the saddle", "is": "a saddle", "energy_eV": -2.01, "lengths_Å": {"Hf118–O115": 2.05, "O151–Ti100": 1.8, "Hf118–O151": 3.2, "O115–Ti100": 2.01}, "angles_deg": {"O151–Hf118–O115": 57, "Ti100–O115–Hf118": 125, "Hf118–O151–Ti100": 87, "O115–Ti100–O151": 90}, "imaginary_wavenumber_per_cm": 60, "bonded_neighbours_Å": {"Ti100": "O151 1.80, O89 1.89, O71 1.94, O115 2.01, O11 2.04, O50 2.10", "O115": "H116 0.97, Ti100 2.01, Hf118 2.05", "Hf118": "O165 1.89, O123 1.91, O137 1.92, O115 2.05", "O151": "C148 1.44, Ti100 1.80"}, "bader_charges_e": {"Ti100": 2.38, "O115": -1.27, "Hf118": 2.64, "O151": -1.12, "sum over the atoms from the gas": 0.31}, "gap_eV": {"r²SCAN+rVV10": 2.7, "HSE06-D3(BJ)": 3.91}, "dipole_e_Å": 0.95}, {"state": "the path's end", "is": "a minimum", "energy_eV": -2.03, "lengths_Å": {"Hf118–O115": 2.04, "O151–Ti100": 1.77, "Hf118–O151": 3.68, "O115–Ti100": 2.03}, "bonded_neighbours_Å": {"Ti100": "O151 1.77, O89 1.89, O71 1.95, O115 2.03, O11 2.07, O50 2.08", "O115": "H116 0.97, Ti100 2.03, Hf118 2.04", "Hf118": "O165 1.88, O123 1.91, O137 1.92, O115 2.04", "O151": "C148 1.43, Ti100 1.77"}, "bader_charges_e": {"Ti100": 2.37, "O115": -1.27, "Hf118": 2.63, "O151": -1.1, "sum over the atoms from the gas": 0.34}, "gap_eV": {"r²SCAN+rVV10": 2.81, "HSE06-D3(BJ)": 4.03}, "dipole_e_Å": 1.02}], "notes_on_the_results": {"doubts": ["Its product is only a shoulder just past the saddle, and no settled form of it was found.", "In the saddle the molecule comes within 2.3 Å of its periodic image, so the values are those of a crowded layer."]}}], "rates": {"about": "Rates are by transition-state theory, from each named method's energies on r²SCAN+rVV10's structures, with a value for each temperature. The spread is the range of the methods' logarithms. rev-vdW-DF2 and optB88-vdW are close kin, so their agreement shows little. Gases are ideal, with their translation, rigid rotation, symmetry number and spin. Calculated vibrations are r²SCAN+rVV10's harmonic ones, of the whole molecule and of the surface's light atoms that it engages. A small imaginary one counts as real, and any under 50 cm⁻¹ is raised to that. Every site is taken to cover 0.2 nm², to match the calculated one, to ignore its neighbours and to trap each molecule that strikes it while it's empty. Desorption follows from that by detailed balance. “At once” marks a constant over kT/h, about 10¹³ s⁻¹, where this theory fails and no spread is given. A reaction's rate is how fast an unreacted site is converted for good, if that were its only reaction. A product can fall back until its by-product leaves, or until a further step uses it up, which is assumed to take a second. Only the time that a site spends unreacted is counted, so a rate can exceed that step's. The rate includes the wait for a molecule, so it can't exceed the collisions, and methods that all reach that limit may still differ on the barrier. Tunnelling, other conformers and a weakly bound molecule's free gliding are left out, so the spread isn't the whole error. These are single steps on an ideal face, and not rates of growth.", "celsius": [150, 250, 350, 450], "gas_pressure_Pa": 10, "log10_collisions_with_a_site_per_second": [4.1, 4.0, 4.0, 4.0], "the_whole_molecule": {"vibrations": "calculated", "entropy_of_adsorption_J_per_mol_K_at_250_C_and_1_bar": -271, "desorption": {"log10_prefactor_per_second_at_250_C": 21.9, "arrhenius_activation_energy_eV_at_250_C": {"r²SCAN+rVV10": 2.35, "rev-vdW-DF2": 1.9, "optB88-vdW": 2.55, "HSE06-D3(BJ)": 2.55, "ωB97M-V": 2.46}, "log10_rate_constant_per_second": {"r²SCAN+rVV10": [-6.1, -0.7, 2.9, 5.5], "rev-vdW-DF2": [-0.7, 3.7, 6.6, 8.7], "optB88-vdW": [-8.4, -2.6, 1.3, 4.1], "HSE06-D3(BJ)": [-8.4, -2.6, 1.3, 4.1], "ωB97M-V": [-7.4, -1.8, 2.0, 4.7], "spread": [7.7, 6.3, 5.3, 4.6]}}, "log10_share_of_sites_taken_if_it_did_not_react": {"r²SCAN+rVV10": [0.0, 0.0, 0.0, -1.6], "rev-vdW-DF2": [0.0, -0.2, -2.6, -4.7], "optB88-vdW": [0.0, 0.0, 0.0, -0.4], "HSE06-D3(BJ)": [0.0, 0.0, 0.0, -0.4], "ωB97M-V": [0.0, 0.0, 0.0, -0.9], "spread": [0.0, 0.2, 2.6, 4.3]}}, "reactions": [{"equation": "O–H* + Hf(OtBu)₄ → O–Hf(OtBu)₃* + tBuOH", "note": "No barrier was found on the path to its product, so its rate is an upper limit.", "vibrations": "calculated", "desorption_of_its_by_product": {"log10_prefactor_per_second_at_250_C": 18.5, "arrhenius_activation_energy_eV_at_250_C": {"r²SCAN+rVV10": 0.7, "rev-vdW-DF2": 0.65, "optB88-vdW": 0.82, "HSE06-D3(BJ)": 0.68, "ωB97M-V": 0.7}, "log10_rate_constant_per_second": {"r²SCAN+rVV10": [10.1, 11.8, 12.8, "at once"], "rev-vdW-DF2": [10.7, 12.2, "at once", "at once"], "optB88-vdW": [8.8, 10.7, 11.9, 12.8], "HSE06-D3(BJ)": [10.4, 12.0, 13.0, "at once"], "ωB97M-V": [10.1, 11.8, 12.8, "at once"], "spread": [1.9, 1.5, null, null]}}, "log10_chance_that_a_colliding_molecule_reacts_before_it_leaves": {"r²SCAN+rVV10": [0.0, 0.0, 0.0, 0.0], "rev-vdW-DF2": [0.0, 0.0, 0.0, 0.0], "optB88-vdW": [0.0, 0.0, 0.0, 0.0], "HSE06-D3(BJ)": [0.0, 0.0, 0.0, 0.0], "ωB97M-V": [0.0, 0.0, 0.0, 0.0], "spread": [0.0, 0.0, 0.0, 0.0]}, "log10_rate_per_site_per_second_if_it_were_the_only_reaction": {"r²SCAN+rVV10": [4.0, 4.0, 4.0, 4.0], "rev-vdW-DF2": [4.1, 4.0, 4.0, 3.9], "optB88-vdW": [2.4, 4.0, 4.0, 4.0], "HSE06-D3(BJ)": [3.6, 4.0, 4.0, 4.0], "ωB97M-V": [3.9, 4.0, 4.0, 4.0], "spread": [1.7, 0.0, 0.0, 0.1]}}, {"equation": "Hf(OtBu)₄ → Hf(OtBu)₃* + OtBu*", "note": "By r²SCAN+rVV10 at 150 °C its product mostly falls back, so its rate rests on the assumed further step, and would be higher if that is quicker.", "vibrations": "calculated", "over_its_transition_state_from_the_bound_molecule": {"log10_prefactor_per_second_at_250_C": 13.4, "log10_rate_constant_per_second": {"r²SCAN+rVV10": [7.9, 9.0, 9.7, 10.2], "rev-vdW-DF2": [9.3, 10.1, 10.6, 11.0], "optB88-vdW": [9.4, 10.1, 10.7, 11.0], "HSE06-D3(BJ)": [9.1, 9.9, 10.5, 10.9], "ωB97M-V": [8.0, 9.0, 9.7, 10.2], "spread": [1.5, 1.1, 1.0, 0.8]}}, "log10_rate_per_site_per_second_if_it_were_the_only_reaction": {"r²SCAN+rVV10": [-4.2, -3.2, -2.6, -3.6], "rev-vdW-DF2": [-2.6, -2.1, -4.0, -5.8], "optB88-vdW": [-2.6, -1.9, -1.5, -1.5], "HSE06-D3(BJ)": [-2.7, -2.0, -1.5, -1.6], "ωB97M-V": [-4.3, -3.3, -2.6, -3.0], "spread": [1.7, 1.4, 2.5, 4.3]}}]}, "notes_on_the_results": {"doubts": ["This is one patch of 1.5 nm² of one glass, whose sites differ from each other and from other patches'. It has a hollow about 5 Å deep. In r²SCAN+rVV10 its three water molecules gain 1.35, 1.05 and 0.44 eV in turn, so the last is too weakly bound to stay even in moist air, and the second would probably desorb in a hot, dry reactor.", "The bound molecule comes within 2.7 Å of its periodic image, so its energy includes that contact."]}, "run_times": ["placing of the adsorbate's starts, by geometry alone: 12 s on 4 vCPUs (AMD EPYC).", "relaxations with a learned potential, and not DFT, 2 runs (174 atoms): 3 to 55 s each on one shared H100.", "anneals by molecular dynamics, and relaxations with a learned potential, and not DFT, 3 runs (159 to 174 atoms): 30 to 41 s each on one shared H100.", "search for poses with the learned potential PET-MAD-S 1.6.0 and D3 (174 atoms): 4,551 s on 16 vCPUs (AMD EPYC).", "r²SCAN+rVV10 relaxation, with the learned potential PET-MAD choosing the steps, 14 runs (117 to 174 atoms): 66 to 271 s each on 16 vCPUs (AMD EPYC, Intel Xeon).", "r²SCAN+rVV10 single point, with a search for lower electronic states, 13 runs (117 to 174 atoms): 96 to 517 s each on 16 vCPUs (AMD EPYC, Intel Xeon).", "r²SCAN+rVV10 relaxation of a molecule in the DFT code, with the learned potential PET-MAD choosing the steps (57 atoms): 172 s on 16 vCPUs (AMD EPYC).", "r²SCAN+rVV10 single point of a molecule in the DFT code, with a search for lower electronic states (57 atoms): 72 s on 16 vCPUs (AMD EPYC).", "search for the step's paths with the learned potential PET-MAD and D3(BJ), 2 runs (174 atoms): 12,252 to 13,809 s each on 16 vCPUs (AMD EPYC).", "first guesses at the step's saddles with the learned potential PET-MAD and D3(BJ), 2 runs (174 atoms): 1,462 to 1,535 s each on 16 vCPUs (AMD EPYC).", "searches for saddles and their ends with a learned potential, and not DFT, 6 runs (174 atoms): 38 to 694 s each on one shared H100.", "turning groups about their bonds, with no energies, 2 runs: 6 s each on 4 vCPUs (AMD EPYC).", "checks of the proposed structures with the learned potential PET-MAD and D3(BJ), 2 runs (174 atoms): 1,285 to 1,296 s each on 8 vCPUs (AMD EPYC).", "r²SCAN+rVV10 search for saddles and their ends in the DFT code, with the learned potential PET-MAD choosing the steps, 2 runs (174 atoms): 801 to 3,750 s each on 16 vCPUs (AMD EPYC, Intel Xeon).", "r²SCAN+rVV10 relaxation of a molecule in the DFT code, with the learned potential PET-MAD choosing the steps (15 atoms): 34 s on 8 vCPUs (Intel Xeon).", "r²SCAN+rVV10 single point of a molecule in the DFT code, with a search for lower electronic states (15 atoms): 46 s on 8 vCPUs (Intel Xeon).", "rev-vdW-DF2 single point, with a search for lower electronic states, 3 runs (117 to 174 atoms): 49 to 192 s each on 16 vCPUs (AMD EPYC).", "optB88-vdW single point, with a search for lower electronic states, 3 runs (117 to 174 atoms): 92 to 185 s each on 16 vCPUs (Intel Xeon).", "HSE06-D3(BJ) single point, with a search for lower electronic states, 2 runs (117 to 159 atoms): 17 to 24 s each on one H200.", "ωB97M-V single point, with a search for lower electronic states, 2 runs (117 to 159 atoms): 44 to 52 s each on one H200.", "rev-vdW-DF2 single point of a molecule in the DFT code, with a search for lower electronic states (57 atoms): 38 s on 16 vCPUs (AMD EPYC).", "optB88-vdW single point of a molecule in the DFT code, with a search for lower electronic states (57 atoms): 37 s on 16 vCPUs (AMD EPYC).", "HSE06-D3(BJ) single point of a molecule in the DFT code, with a search for lower electronic states (57 atoms): 13 s on one H200.", "ωB97M-V single point of a molecule in the DFT code, with a search for lower electronic states (57 atoms): 29 s on one H200.", "rev-vdW-DF2 single point of a molecule in the DFT code, with a search for lower electronic states (15 atoms): 56 s on 8 vCPUs (Intel Xeon).", "optB88-vdW single point of a molecule in the DFT code, with a search for lower electronic states (15 atoms): 56 s on 8 vCPUs (Intel Xeon).", "HSE06-D3(BJ) single point of a molecule in the DFT code, with a search for lower electronic states (15 atoms): 70 s on 8 vCPUs (Intel Xeon).", "ωB97M-V single point of a molecule in the DFT code, with a search for lower electronic states (15 atoms): 144 s on 8 vCPUs (Intel Xeon).", "rev-vdW-DF2 single points on 2 structures in the DFT code, with a search for lower electronic states (174 atoms): 236 s on 16 vCPUs (AMD EPYC).", "optB88-vdW single points on 2 structures in the DFT code, with a search for lower electronic states (174 atoms): 141 s on 16 vCPUs (AMD EPYC).", "HSE06-D3(BJ) single points on 2 structures in the DFT code, with a search for lower electronic states (174 atoms): 40 s on one H200.", "ωB97M-V single points on 2 structures in the DFT code, with a search for lower electronic states (174 atoms): 102 s on one H200.", "rev-vdW-DF2 single points on 3 structures in the DFT code, with a search for lower electronic states (174 atoms): 327 s on 16 vCPUs (Intel Xeon).", "optB88-vdW single points on 3 structures in the DFT code, with a search for lower electronic states (174 atoms): 235 s on 16 vCPUs (AMD EPYC).", "HSE06-D3(BJ) single points on 3 structures in the DFT code, with a search for lower electronic states (174 atoms): 86 s on one H100.", "ωB97M-V single points on 3 structures in the DFT code, with a search for lower electronic states (174 atoms): 186 s on one H100.", "r²SCAN+rVV10 force constants by finite differences in the DFT code, 18 runs (57 to 174 atoms): 259 to 4,997 s each on 16 vCPUs (AMD EPYC, Intel Xeon).", "HSE06-D3(BJ) single point, with a search for lower electronic states (174 atoms): 28 s on one H100.", "ωB97M-V single point, with a search for lower electronic states (174 atoms): 66 s on one H100.", "r²SCAN+rVV10 force constants by finite differences in the DFT code, 11 runs (117 to 174 atoms): 311 to 2,592 s each on 32 vCPUs (AMD EPYC, Intel Xeon).", "r²SCAN+rVV10 force constants by finite differences in the DFT code (15 atoms): 551 s on 8 vCPUs (AMD EPYC)."]}